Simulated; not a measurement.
{"formula": "NaCa2LaS4", "space_group": "P2/m", "property": "spin–orbit splittings at the band edges", "method": {"name": "r²SCAN with spin–orbit coupling", "program": "dft", "known_error": "In our tests on 11 semiconductors with no atom heavier than tellurium, r²SCAN's split-off energies were typically 5% under the measured ones (in Carrier and Wei, arXiv:cond-mat/0403409), while its gaps are usually too narrow, and its spin splittings have had only one test against measurement (Sakano et al., arXiv:1205.3005)."}, "notes": ["The bands, and so the gap, were made self-consistent with spin–orbit coupling, with no atom moved.", "The crystal has an inversion, which with time reversal keeps every level twofold, so no band's spins are split.", "The remaining notes are on the crystal's structure and ground state.", "The gap in r²SCAN is typically 20 to 30% too narrow, by our tests."], "structure": {"cell": {"a": 6.992, "b": 4.12, "c": 7.067, "beta": 108.66}, "sites": [["Na", "1a", 0, 0, 0], ["Ca", "1f", 0, 0.5, 0.5], ["Ca", "1g", 0.5, 0, 0.5], ["La", "1e", 0.5, 0.5, 0], ["S", "2m", 0.25, 0, 0.7461], ["S", "2n", 0.2595, 0.5, 0.2599]], "relaxed_in": "r²SCAN", "starting_structure": "a calculated one from the Alexandria database"}, "values": {"r²SCAN_gap_without_the_coupling_eV": 2.05, "r²SCAN_gap_with_the_coupling_eV": 2.03, "valence_top_at": "Γ", "conduction_bottom_at": "Γ", "valence_split_off_energy_eV": 0.075, "valence_spin_splitting_meV": 0, "valence_spin_splitting_coefficient_α_eV_Å": 0, "conduction_spin_splitting_meV": 0, "conduction_spin_splitting_coefficient_α_eV_Å": 0}, "ground_state": {"method": "r²SCAN", "program": "dft", "energy_above_hull_meV_per_atom": 23, "magnetic_order": "none"}, "notes_on_the_results": {"notes": ["Without the coupling, the valence edge at Γ has three levels within 127 meV. With it, the second pair of levels there lies 59 meV lower than the first, and the third 154 meV lower. That fits one threefold level which the crystal field has split, with a split-off energy of 75 meV, though the levels' orbitals weren't examined.", "Without the coupling, the conduction edge isn't a threefold level that lies clear of the other bands, so it gets no split-off energy."]}, "run_times": {"this_property": ["r²SCAN+SOC single point with band energies (8 atoms, 54 k-points, with a search for the band edges over many further k-points): 12 s on 16 vCPUs (Intel Xeon)."]}}